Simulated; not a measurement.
{"reaction": "Nb(OiPr)5 → Nb(OH)(OiPr)4 + propene", "what": "Loss of an alkene from OiPr in pentaisopropoxoniobium, in the gas", "ligands": {"OiPr": "isopropoxo", "OH": "hydroxo"}, "about": "Each species is calculated as one uncharged molecule in vacuum, in its lowest form found, whatever its form in a real solid, liquid or vapour. Molecules are chosen to fill series, and some have never been made.", "series": ["Loss of an alkene from OiPr in M(OiPr)5, in the gas", "Loss of an alkene from X in NbX5, in the gas"], "method": {"program": "The DFT code, in Gaussian basis sets, with all electrons and scalar relativity (X2C).", "structures": "Shapes, conformers and spins were searched with the learned potential OrbMol-v2. The lowest few of each spin were then relaxed in PBE0-D3(BJ), which also gave the harmonic vibrations. That used x2c-TZVPPall on C and H, and the energies' basis on other atoms.", "energies": "Single points on those structures, each with a search for lower electronic states, in x2c-TZVPPall (quadruple zeta from K on) with added diffuse functions, and with no counterpoise correction. Open shells are unrestricted, and so is a singlet where that lowers it. Each species has the spin that is lowest in ωB97M-V, which is the main method. ωB97M(2) is a double hybrid.", "thermal_terms": "An ideal gas at 1 bar, of rigid rotors with PBE0-D3(BJ)'s unscaled harmonic vibrations. The entropy of modes under about 100 cm⁻¹ is damped by Grimme's formula. Only one conformer counts, so entropies and free energies of floppy molecules are rough. All the methods share these terms, and the spin–orbit shift.", "charges_and_bond_orders": "Intrinsic charges and spin populations come from the DFT code's own form of intrinsic atomic orbitals, and bond orders are Wiberg–Mayer indices in similar orbitals.", "spin_orbit_coupling": "Its shift is that of self-consistent two-component PBE0, in a triple-zeta basis with spin–orbit core potentials on heavy atoms. A light degenerate radical has its first-order lowering instead, and a free F, Cl or Br atom has its hydride's shift plus that lowering (an atom's from the DFT code's built-in PBE atom)."}, "check_against_measurements": "This kind of step is unchecked, as the check had no such case. On 16 measured enthalpies of reductive elimination (of H2, CH4, SiH4 or a halogen, mostly from groups 13 and 14), ωB97M-V is off by a mean of 11 kJ/mol (3.7%), and passes the marks that were set beforehand.", "check_of_the_search": "Of 139 random reactions that were searched again, with 2.5 times the effort and other random starts, 0 of 263 species and 2 of 32 saddles came out over 4 kJ/mol lower. The largest fall in a barrier was 41 kJ/mol (13%). The reaction enthalpies moved by a mean of 0.1 kJ/mol (0.04%). That leaves out 1 whose repeat hadn't ended.", "products_less_reactants": {"enthalpy_at_298_K_kJ_per_mol": {"ωB97M-V": 68.3, "PBE0-D3(BJ)": 74.4, "r²SCAN-D4": 68.8, "ωB97M(2)": 70.5}, "agreement": "The 4 values agree on its sign. They span 6 kJ/mol, or 9% of ωB97M-V's.", "its_parts_kJ_per_mol": {"ωB97M-V electronic energy": 78.7, "spin–orbit shift": 0.0, "PBE0-D3(BJ) zero-point energy": -12.0, "heating to 298 K": 1.6}, "PBE0-D3(BJ)_entropy_at_298_K_J_per_mol_K": 179, "ωB97M-V_Gibbs_energy_at_1_bar_kJ_per_mol": {"298 K": 15, "500 K": -24, "700 K": -63}, "D3(BJ)_dispersion's_part_of_PBE0's_value_kJ_per_mol": 22.6}, "barrier": {"path": "One step, in the reactant's spin, in which a hydrogen moves from the alkyl group's second carbon to the ligand's donor atom, whose bond to that group breaks. No other mechanism was searched, and one may be faster.", "search": "It's the lowest found in 48 tries with the learned potential OrbMol-v2, refined in PBE0-D3(BJ). Only the potential's own saddle, which lies close by, was followed downhill to both sides.", "check_against_measurements": "This kind of step is unchecked, as the check had no such case. A check on 9 measured activation energies (of β-hydride elimination from alkyls of B, Al and Ga, and of the decay of SiH4, Si2H6 and GeH4) missed its marks, as only 5 gave a saddle in PBE0. With ωB97M-V added for such saddles, 9 of the same cases give one, and ωB97M-V is off by a mean of 10 kJ/mol (6.3%), and most on Si2H6, whose saddle lies under its products. Its changes between like molecules are 83% off, and too few are clear for a verdict.", "from_the_separate_reactants_to_the_saddle_without_tunnelling": {"enthalpy_at_298_K_kJ_per_mol": {"ωB97M-V": 222.3, "PBE0-D3(BJ)": 223.5, "r²SCAN-D4": 209.6, "ωB97M(2)": 223.0}, "agreement": "The 4 values agree on its sign. They span 14 kJ/mol, or 6% of ωB97M-V's.", "its_parts_kJ_per_mol": {"ωB97M-V electronic energy": 242.3, "spin–orbit shift": 0.0, "PBE0-D3(BJ) zero-point energy": -20.4, "heating to 298 K": 0.4}, "PBE0-D3(BJ)_entropy_at_298_K_J_per_mol_K": -3, "ωB97M-V_Gibbs_energy_at_1_bar_kJ_per_mol": {"298 K": 223, "500 K": 224, "700 K": 224}, "D3(BJ)_dispersion's_part_of_PBE0's_value_kJ_per_mol": -7.5}, "saddle_in_PBE0-D3(BJ)": {"imaginary_wavenumber_cm⁻¹": 998, "breaking": [{"bond": "C–H", "length_Å": 1.208, "order": 0.56}, {"bond": "O–C", "length_Å": 2.338, "order": 0.15}], "forming": [{"bond": "O–H", "length_Å": 1.567, "order": 0.17}], "moving_hydrogen's_intrinsic_charge_e": 0.33, "centre's_intrinsic_charge_e": 1.75, "atoms_Å": "Nb 0.000 0.000 0.000; C -2.804 2.517 1.837; C -1.317 2.232 1.738; C -0.491 3.505 1.749; O -1.056 1.514 0.568; H -3.373 1.585 1.822; H -3.041 3.052 2.760; H -3.127 3.126 0.990; H -1.014 1.614 2.596; H -0.652 4.069 2.671; H 0.571 3.266 1.668; H -0.763 4.137 0.901; C 0.897 -3.272 -2.126; C -0.282 -2.847 -1.268; C -0.966 -4.033 -0.615; O 0.151 -1.951 -0.285; H 0.586 -3.960 -2.915; H 1.651 -3.778 -1.514; H 1.353 -2.398 -2.595; H -1.003 -2.332 -1.917; H -1.809 -3.698 -0.008; H -0.266 -4.561 0.038; H -1.338 -4.736 -1.363; C 3.416 -0.664 1.633; C 3.145 -1.135 0.279; C 3.891 -0.789 -0.856; O 1.661 0.554 -0.365; H 3.824 -1.531 2.173; H 2.479 -0.400 2.130; H 4.143 0.145 1.666; H 2.301 -1.815 0.153; H 3.804 -1.426 -1.729; H 3.011 0.031 -0.964; H 4.834 -0.273 -0.712; C -1.922 -1.419 2.605; C -0.406 -1.497 2.658; C 0.107 -1.392 4.082; O 0.181 -0.490 1.881; H -2.270 -0.462 2.998; H -2.277 -1.521 1.577; H -2.374 -2.221 3.194; H -0.102 -2.466 2.234; H 1.197 -1.459 4.106; H -0.298 -2.194 4.703; H -0.184 -0.434 4.518; C -2.322 0.636 -3.523; C -2.283 0.541 -2.011; C -3.392 -0.341 -1.467; O -1.028 0.055 -1.618; H -1.505 1.262 -3.884; H -3.266 1.067 -3.861; H -2.215 -0.357 -3.968; H -2.399 1.545 -1.580; H -4.372 0.039 -1.764; H -3.289 -1.362 -1.844; H -3.358 -0.367 -0.376"}}, "rates": {"method": "Transition-state theory for this one path, with no tunnelling or recrossing. It's capped where the step or its reverse would outrun the collisions of hard spheres 5 Å across. It's the forward rate alone, in the high-pressure limit, so a small molecule at a reactor's pressure can be far slower, and a surface far faster. The rates aren't checked against measurements, and an error of 10 kJ/mol changes one 8-fold at 300 °C. The methods share their entropies, whose error can be tenfold too, and isn't in the spread.", "200 °C": {"log10_of_the_rate_per_s": {"ωB97M-V": -11.7, "PBE0-D3(BJ)": -11.8, "r²SCAN-D4": -10.3, "ωB97M(2)": -11.8}, "spread_across_methods_in_powers_of_ten": 1.5, "in_ωB97M-V": {"set_by": "the saddle", "ΔH_kJ_per_mol": 223, "log10_of_the_prefactor_of_exp(−ΔH/RT)_per_s": 12.9}}, "300 °C": {"log10_of_the_rate_per_s": {"ωB97M-V": -7.3, "PBE0-D3(BJ)": -7.4, "r²SCAN-D4": -6.2, "ωB97M(2)": -7.4}, "spread_across_methods_in_powers_of_ten": 1.3, "in_ωB97M-V": {"set_by": "the saddle", "ΔH_kJ_per_mol": 223, "log10_of_the_prefactor_of_exp(−ΔH/RT)_per_s": 13.0}}, "400 °C": {"log10_of_the_rate_per_s": {"ωB97M-V": -4.2, "PBE0-D3(BJ)": -4.3, "r²SCAN-D4": -3.2, "ωB97M(2)": -4.3}, "spread_across_methods_in_powers_of_ten": 1.1, "in_ωB97M-V": {"set_by": "the saddle", "ΔH_kJ_per_mol": 223, "log10_of_the_prefactor_of_exp(−ΔH/RT)_per_s": 13.1}}}, "species": [{"species": "Nb(OiPr)5", "name": "pentaisopropoxoniobium", "formula": "C15H35NbO5", "spin": "singlet", "starts_relaxed": {"by the learned potential": 64, "by DFT, until clearly higher": 2}, "in_PBE0-D3(BJ)": {"bonds_to_the_centre": [{"ligand": "OiPr", "count": 1, "distances_Å": {"Nb–O": 1.906}, "bond_order": 0.9, "relaxed_force_constant_N_per_m": 309, "ligand's_intrinsic_charge_e": -0.37}, {"ligand": "OiPr", "count": 2, "distances_Å": {"Nb–O": 1.918}, "bond_order": 0.87, "relaxed_force_constant_N_per_m": 294, "ligand's_intrinsic_charge_e": -0.39}, {"ligand": "OiPr", "count": 2, "distances_Å": {"Nb–O": 1.891}, "bond_order": 0.95, "relaxed_force_constant_N_per_m": 351, "ligand's_intrinsic_charge_e": -0.33}], "angles_degrees": {"O–Nb–O": [83, 89, 90, 93, 96, 117, 127, 170]}, "centre's_charge_e": {"intrinsic": 1.79, "Bader": 2.86}, "dipole_moment_D": 0.69, "highest_filled_level_eV": -7.43, "orbital_gap_eV": 6.61, "zero_point_energy_kJ_per_mol": 1289.0, "entropy_at_298_K_J_per_mol_K": 805, "strongest_harmonic_infrared_bands_[cm⁻¹,km/mol]": [[1023, 766], [1151, 388], [1170, 293], [1188, 377], [3131, 353]], "atoms_Å": "Nb 0.000 0.000 0.000; C -1.946 2.972 -1.908; C -1.210 2.778 -0.598; C -0.481 4.031 -0.156; O -0.277 1.734 -0.741; H -1.246 3.252 -2.698; H -2.698 3.759 -1.817; H -2.449 2.050 -2.204; H -1.929 2.489 0.179; H -1.183 4.856 -0.013; H 0.042 3.856 0.786; H 0.254 4.327 -0.907; C -1.512 -3.195 -2.231; C -0.397 -2.758 -1.302; C 0.010 -3.853 -0.334; O -0.827 -1.632 -0.576; H -1.788 -2.382 -2.905; H -1.203 -4.053 -2.832; H -2.395 -3.475 -1.653; H 0.480 -2.479 -1.899; H 0.355 -4.738 -0.872; H 0.816 -3.507 0.314; H -0.839 -4.136 0.292; C -3.181 -0.402 2.689; C -2.871 -0.385 1.205; C -3.941 0.336 0.407; O -1.624 0.214 0.995; H -3.234 0.618 3.077; H -4.138 -0.893 2.878; H -2.406 -0.939 3.238; H -2.800 -1.419 0.837; H -4.040 1.371 0.744; H -3.688 0.339 -0.654; H -4.908 -0.158 0.527; C 3.086 0.860 -2.445; C 2.026 -0.225 -2.482; C 0.992 0.024 -3.566; O 1.408 -0.293 -1.228; H 3.804 0.663 -1.649; H 2.618 1.828 -2.257; H 3.622 0.908 -3.395; H 2.514 -1.191 -2.669; H 0.488 0.975 -3.385; H 1.467 0.059 -4.549; H 0.242 -0.768 -3.576; C 1.921 0.646 3.643; C 0.820 -0.121 2.941; C 0.727 -1.561 3.402; O 1.067 -0.095 1.549; H 1.741 0.674 4.719; H 1.968 1.671 3.273; H 2.887 0.171 3.463; H -0.142 0.375 3.122; H 0.513 -1.610 4.472; H -0.068 -2.083 2.866; H 1.669 -2.079 3.212"}}, {"species": "Nb(OH)(OiPr)4", "name": "hydroxotetraisopropoxoniobium", "formula": "C12H29NbO5", "spin": "singlet", "starts_relaxed": {"by the learned potential": 48, "by DFT, until clearly higher": 3}, "in_PBE0-D3(BJ)": {"bonds_to_the_centre": [{"ligand": "OH", "count": 1, "distances_Å": {"Nb–O": 1.953}, "bond_order": 0.84, "relaxed_force_constant_N_per_m": 295, "ligand's_intrinsic_charge_e": -0.44}, {"ligand": "OiPr", "count": 3, "distances_Å": {"Nb–O": 1.887}, "bond_order": 0.94, "relaxed_force_constant_N_per_m": 348, "ligand's_intrinsic_charge_e": -0.35}, {"ligand": "OiPr", "count": 1, "distances_Å": {"Nb–O": 1.902}, "bond_order": 0.93, "relaxed_force_constant_N_per_m": 326, "ligand's_intrinsic_charge_e": -0.34}], "angles_degrees": {"O–Nb–O": [81, 86, 92, 95, 115, 122, 167]}, "centre's_charge_e": {"intrinsic": 1.8, "Bader": 2.86}, "dipole_moment_D": 0.24, "highest_filled_level_eV": -7.65, "orbital_gap_eV": 6.87, "zero_point_energy_kJ_per_mol": 1067.6, "entropy_at_298_K_J_per_mol_K": 719, "strongest_harmonic_infrared_bands_[cm⁻¹,km/mol]": [[1025, 488], [1038, 447], [1169, 293], [1195, 350], [3133, 294]], "atoms_Å": "Nb 0.000 0.000 0.000; O -1.028 -1.649 -0.191; H -1.937 -1.627 0.113; C 2.415 -0.705 3.169; C 2.409 0.123 1.902; C 3.110 1.455 2.073; O 1.071 0.356 1.512; H 3.439 -0.923 3.481; H 1.894 -1.650 3.011; H 1.913 -0.166 3.976; H 2.900 -0.442 1.100; H 4.154 1.306 2.353; H 3.080 2.025 1.143; H 2.621 2.043 2.853; C -3.757 1.614 0.398; C -2.901 0.626 1.167; C -2.983 0.829 2.668; O -1.576 0.734 0.752; H -3.666 1.444 -0.676; H -4.807 1.517 0.680; H -3.431 2.633 0.612; H -3.260 -0.393 0.936; H -4.009 0.708 3.019; H -2.349 0.108 3.186; H -2.641 1.833 2.926; C 0.087 1.273 -3.768; C 0.934 1.473 -2.528; C 1.549 2.855 -2.460; O 0.130 1.276 -1.383; H -0.726 2.002 -3.793; H 0.691 1.395 -4.669; H -0.347 0.272 -3.777; H 1.732 0.720 -2.513; H 2.198 3.028 -3.321; H 2.142 2.966 -1.552; H 0.767 3.618 -2.455; C 2.640 -3.053 -0.377; C 1.613 -2.379 -1.265; C 2.068 -2.298 -2.709; O 1.349 -1.088 -0.784; H 2.287 -3.091 0.654; H 2.828 -4.074 -0.714; H 3.585 -2.504 -0.401; H 0.671 -2.940 -1.213; H 1.310 -1.812 -3.324; H 2.246 -3.297 -3.112; H 2.996 -1.726 -2.785"}}, {"species": "propene", "name": "propene", "formula": "C3H6", "smiles": "C=CC", "spin": "singlet"}], "run_times": ["search over shapes, conformers and spins, with the learned potential OrbMol-v2, 3 runs (9 to 56 atoms): 18 to 1,847 s each on 4 vCPUs (AMD EPYC).", "PBE0-D3(BJ) relaxations and vibrations, in the DFT code, 2 runs (47 to 56 atoms): 1,035 to 1,572 s each on 32 vCPUs (AMD EPYC).", "single points in four functionals, with PBE0's charges and bond orders, in the DFT code, 3 runs (47 to 56 atoms): 306 to 447 s each on 32 vCPUs (AMD EPYC).", "PBE0-D3(BJ) relaxations and vibrations, in the DFT code (9 atoms): 12 s on 4 vCPUs (AMD EPYC).", "single points in four functionals, with PBE0's charges and bond orders, in the DFT code (9 atoms): 27 s on 4 vCPUs (AMD EPYC).", "PBE0 single points without and with spin–orbit coupling, in the DFT code, 3 runs (47 to 56 atoms): 54 to 109 s each on 16 vCPUs (AMD EPYC, Intel Xeon).", "PBE0 single points without and with spin–orbit coupling, in the DFT code (9 atoms): 4 s on 4 vCPUs (AMD EPYC).", "search for the saddle point, with the learned potential OrbMol-v2 (56 atoms): 4,291 s on 4 vCPUs (AMD EPYC).", "PBE0-D3(BJ) saddle search and vibrations, in the DFT code (56 atoms): 742 s on 32 vCPUs (AMD EPYC)."]}